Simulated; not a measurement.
{"formula": "Lu2HgS4", "space_group": "Fd-3m", "property": "orbital make-up of the electronic states", "method": {"name": "r²SCAN, with Löwdin's projections of the states", "program": "our DFT code", "known_error": "In our tests on 61 crystals, our DFT code and VASP agreed within 0.05 eV on a centre and 1 point on a share nine times in ten, but another choice of orbitals often changes a share by 10 to 60% of itself, and typically moves a centre by 0.1 eV, or by 0.3 for an early metal's d and 0.7 for a metal's p."}, "notes": ["Our DFT code projects the states on free atoms' orbitals, made orthogonal by Löwdin's method, and our own script averages over energy, so counts and shares are approximate.", "A shell's centre is the mean energy of the middle 80% of its filled states, over all its element's atoms, and its marks are the means around their 10% and 90% points. Its count includes its share of the bonds, so a formally empty shell has one too.", "The shares of the highest filled and the lowest empty state are means over any states that are degenerate with them. Those within 0.3 eV can differ, since a flatter band nearby can outweigh that state.", "The d shell of Lu is wide enough to take in part of the neighbours' states, so its weight in the filled states can be too high.", "r²SCAN puts Lu's filled 4f levels too high, so their centre is too shallow.", "These states are calculated without spin–orbit coupling, which would split Hg 5d and Lu 4f."], "caution": "Some of these results are doubtful; see the notes after them.", "structure": {"origin_choice": 2, "cell": {"a": 11.082}, "sites": [["Lu", "16c", 0, 0, 0], ["Hg", "8b", 0.375, 0.375, 0.375], ["S", "32e", 0.2412, 0.2412, 0.2412]], "relaxed_in": "r²SCAN", "starting_structure": "a calculated one, made by putting other elements into a structure from the Materials Project or the Crystallography Open Database and relaxing it with the learned potential PET-OMat"}, "values": {"filled_shells": {"Lu 5d": {"electrons_per_atom": 1.8, "centre_eV": null, "lower_mark_eV": null, "upper_mark_eV": -1.3}, "Lu 4f": {"electrons_per_atom": 14.0, "centre_eV": -3.79, "lower_mark_eV": -3.9, "upper_mark_eV": -3.7}, "Hg 5d": {"electrons_per_atom": 10.0, "centre_eV": -6.2, "lower_mark_eV": -6.4, "upper_mark_eV": -4.7}, "S 3p": {"electrons_per_atom": 4.8, "centre_eV": -2.03, "lower_mark_eV": -4.3, "upper_mark_eV": -0.8}}, "shares_within_0.3_eV_of_the_valence_band_top_percent": {"S 3p": 89, "Hg 5d": 4, "Lu 5d": 3, "Lu 4f": 2, "the rest": 2}, "shares_within_0.3_eV_of_the_conduction_band_bottom_percent": {"Lu 5d": 38, "S 3p": 11, "the rest": 51}, "shares_of_the_highest_filled_state_percent": {"S 3p": 92, "Hg 5d": 4, "Lu 4f": 2, "the rest": 2}, "shares_of_the_lowest_empty_state_percent": {"Lu 5d": 41, "S 3p": 1, "the rest": 58}}, "ground_state": {"method": "r²SCAN", "program": "our DFT code", "energy_above_hull_meV_per_atom": 0, "magnetic_order": "none"}, "notes_on_the_results": {"notes": ["Part of Lu 5d lies far down, among the s bands, which pull its lower mark down to −12.0 eV, and can pull its centre too, which comes out at −3.87 eV, so neither is given as a value.", "Energies are from the valence-band top, and states are counted down to −12 eV, or −17 for Lu 5d, Hg 5d and S 3p. A shell may have gaps between its marks, so its centre is a mean and needn't be a level. Weight in a distant band can pull a mark far out, and the centre too.", "The rest of the states lies in shells that aren't named, such as most elements' outer s, or in no orbital, as between the atoms. At the conduction-band bottom it is so large that the named shells are a poor description. Most metals' empty p shells aren't projected on, so their neighbours' counts and shares take in part of that weight.", "The remaining notes are on the crystal's structure and ground state.", "Learned potentials relaxed some other structures of this formula and put them higher, and DFT didn't calculate them, so one may still be lower.", "Without spin–orbit coupling, a narrow gap in r²SCAN of a compound of Sb, Te, Hg or Tl can be too wide as well as too narrow."]}, "run_times": {"this_property": ["Our DFT code, r²SCAN single point with density of states (14 atoms, 5×5×5 k-mesh, 9×9×9 k-mesh for the density of states): 8 s on 16 vCPUs (AMD EPYC)."]}}